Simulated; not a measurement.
{"formula": "NaCuUSe4", "space_group": "P2_1/m", "property": "magnetic ground state among collinear orders", "method": {"name": "r²SCAN", "program": "dft", "known_error": "On compounds of Ce, Yb and the actinides in our tests, it told rightly whether a magnet has a net moment or is an antiferromagnet in 29 of 41, and gave moments to 30 of 43 that have no magnetic order. Its competing phases and elements may have used any of our builds. Put on one zero, their energies agreed within 0.13 meV per atom in nine of ten, but about one magnetic run in fifty ended in another state."}, "notes": ["The moments are spins alone, and a site's is that within a sphere whose radius is about 0.4 of its atom's shortest bond.", "A label such as Se1 counts that element's sites, in the structure's order.", "The values with spin–orbit coupling rest on a further run, with no atom moved and the spins started along c. All the others leave it out. A small change in an actinide's spin doesn't show that the coupling matters little.", "A partly filled 5f shell has several states in r²SCAN, and a calculation can end in one that is up to 0.1 eV per atom above the lowest, with another gap and another ranking of the magnetic orders.", "The moments on uranium are the spins alone, without the orbital moment, which opposes the spin and is usually as large or larger. The real moments on uranium, and their order, may be quite different, or they may vanish.", "r²SCAN puts the filled 5f levels of uranium too high and the empty ones too low, which can close a gap.", "r²SCAN can give a metal moments that are too large, or that the real one lacks, and can choose the wrong order."], "caution": "Some of these results are doubtful; see the notes after them.", "structure": {"cell": {"a": 7.125, "b": 5.64, "c": 8.92, "beta": 110.23}, "sites": [["Na", "2e", 0.2033, 0.25, 0.4493], ["Cu", "2e", 0.7435, 0.25, 0.8088], ["U", "2e", 0.2216, 0.25, 0.9356], ["Se", "2e", 0.9309, 0.25, 0.6391], ["Se", "2e", 0.9298, 0.25, 0.0882], ["Se", "4f", 0.4689, 0.5115, 0.7785]], "relaxed_in": "r²SCAN", "starting_structure": "a calculated one from the Alexandria database"}, "values": {"magnetic_order": "antiferromagnetic", "kind_of_order_is_decided_in_this_method": true, "net_moment_μB_per_formula_unit": 0.0, "site_moments_μB": {"Cu": [0.03, -0.03], "U": [1.76, -1.76], "Se1": [0.06, -0.06], "Se2": [0.05, -0.05], "Se3": [0.04, -0.04, 0.0]}, "with_spin_orbit": {"sizes_of_spin_moments_μB": {"U": 1.57}}, "without_it_on_the_same_k_points": {"sizes_of_spin_moments_μB": {"U": 1.75}}, "list_of_orders": [{"order": "the ground state's order (spins opposed in half of the U–U pairs at 4.66 Å, all at 5.66 Å, none at 7.10 Å and half at 7.83 Å)", "energy_meV_per_magnetic_atom": -6.8}, {"order": "spins opposed in half of the U–U pairs at 4.66 Å, all at 5.66 Å, all at 7.10 Å and half at 7.83 Å", "energy_meV_per_magnetic_atom": -5.4}, {"order": "parallel spins", "energy_meV_per_magnetic_atom": 0}, {"order": "spins opposed in half of the U–U pairs at 4.66 Å, none at 5.66 Å, all at 7.10 Å and all at 7.83 Å", "energy_meV_per_magnetic_atom": 3.3}, {"order": "spins opposed in all of the U–U pairs at 4.66 Å, none at 5.66 Å, none at 7.10 Å and all at 7.83 Å", "energy_meV_per_magnetic_atom": 33}]}, "ground_state": {"method": "r²SCAN", "program": "dft", "energy_above_hull_meV_per_atom": 57}, "notes_on_the_results": {"notes": ["By their coarse meshes of k-points, the list's energies can be several meV off.", "Spins are opposed in half of the U–U pairs at 4.67 Å and in all at 5.64 Å. The spins form (010) layers 2.8 Å apart, two up and two down. The pairs that Se bridges at over 140° are U–Se–U at 5.64 Å (140°), all opposed.", "This is the lowest state found from 12 collinear starts. The list's distances and energies, per U, are from rougher runs with fewer k-points, on the structure relaxed from parallel spins. With the two compared states relaxed and with the full k-points, this state lies 16.0 meV per U below parallel spins. The list leaves out further states, from +4.2 up.", "In its magnetic order, a distortion strains the crystal by up to 0.8% and shifts atoms by up to 0.03 Å, which is averaged out in the structure that is given. Before that averaging, U has 8 Se at 2.74 to 3.05 Å.", "Spin–orbit coupling takes the ground state's density of states at the Fermi level from 0.14 to 0.19 per eV per atom."]}}